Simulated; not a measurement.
{"formula": "La2NiPt6Ge", "space_group": "C2/m", "property": "Bader charges", "method": {"name": "r²SCAN, with Bader's analysis of the density", "program": "our DFT code", "known_error": "In our tests on over 100 crystals, our DFT code's and VASP's mean charges of an element differed by 0.01 e in the median, and by about 0.3 e at most, in perchlorates, where our DFT code's match a calculation with all the electrons."}, "notes": ["Sites are numbered by element in the order of the structure's list, and are given only where an element's atoms differ by 0.05 e or more.", "A Bader charge is not an oxidation state: in a salt it's usually smaller, and in an alloy it also counts how the atoms share the space.", "Our own script averages the atoms' charges, and gives any maximum of the density on a bond between two like atoms of a non-metal or metalloid to those atoms.", "Electrons between the atoms, as in an electride, count as an atom's unless the density has a maximum there.", "The values leave out spin–orbit coupling."], "structure": {"cell": {"a": 11.994, "b": 5.427, "c": 8.368, "beta": 132.96}, "sites": [["La", "4i", 0.2615, 0, 0.803], ["Ni", "2a", 0, 0, 0], ["Pt", "4i", 0.2476, 0, 0.386], ["Pt", "8j", -0.002, 0.2457, 0.7451], ["Ge", "2d", 0, 0.5, 0.5]], "relaxed_in": "r²SCAN", "starting_structure": "a calculated one from the Alexandria database"}, "values": {"mean_charges_e": {"La": 1.77, "Ni": 0.14, "Pt": -0.71, "Ge": 0.57}, "charges_of_unlike_sites_e": {"Pt1": -0.62, "Pt2": -0.75}, "mean_basin_volumes_Å3": {"La": 20.9, "Ni": 12.6, "Pt": 21.9, "Ge": 13.7}}, "ground_state": {"method": "r²SCAN", "program": "our DFT code", "energy_above_hull_meV_per_atom": 86, "magnetic_order": "none"}, "run_times": {"this_property": ["Our DFT code, r²SCAN single point with Bader charges (10 atoms, 486 k-points): 34 s on 16 vCPUs (Intel Xeon)."]}}